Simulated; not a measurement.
{"formula": "CoSb2O4", "space_group": "P4_2/m", "property": "surface energy and band edges", "of": {"face": "(2 1 0)", "terminations": ["2 O (out of SbO2), with Sb (out of SbO2) at 0.56 Å, Sb (out of SbO2) at 1.20 Å, O at 2.26 Å, O (out of SbO2) at 2.39 Å and 2 Co at 3.69 Å beneath it as cut", "SbO2, with SbO2 at 0.58 Å, SbO (out of SbO2) at 1.17 Å, O at 1.59 Å, Co2Sb2 at 1.80 Å, O at 2.00 Å, O at 2.28 Å, 2 O (out of SbO2) at 2.43 Å, 2 O (out of SbO2) at 3.01 Å, Sb (out of SbO2) at 3.62 Å and 2 Co at 3.71 Å beneath it as cut"]}, "method": {"name": "r²SCAN+U (U = 2.3 eV on Co) on a slab", "program": "dft", "known_error": "Magnets with a gap are untested, and on ten faces of other crystals ionisation energies were on average 0.8 eV too low in r²SCAN and 0.4 eV off in HSE06, and up to 1.7 and 1.1 too low. No slab in those tests had a U."}, "notes": ["The slab was started in the crystal's magnetic order, and no other was tried at the face.", "The band edges are the crystal's own, and leave out the face's states in the gap, which either side may hold.", "The moments are sizes, for each element's outermost atoms, however deep those lie. Each is within a sphere whose radius is about 0.4 of its atom's shortest bond, so a change in that bond at the face changes the value by that alone.", "The cut isn't flat, but goes round some atoms.", "The cut breaks 7.0 Co–O (2.16 Å) bonds per nm², for the two new faces together.", "The slab's two sides differ, so its energy and stress are their means, and any pair of numbers is in the order of the terminations.", "In the slab's middle, the orbitals that have a U started from the crystal's own filling. Near its faces they went on from a thinner slab's, which had started from that too. The free atoms were slightly shaken. The outer ions' other fillings weren't searched, and one may lie lower.", "The slab is bare and stoichiometric. A learned potential (PET-OMat) chose its cut and starting positions, from which r²SCAN+U relaxed it, with its middle held. A reconstruction may have been missed.", "The values leave out spin–orbit coupling.", "The remaining notes are on the crystal's structure and ground state.", "In our tests on oxides, the gap in r²SCAN with a U missed measured ones by 0.5 eV on average, and was about as often too wide as too narrow.", "r²SCAN+U can choose the wrong magnetic order, or give one to a crystal that really has none.", "With a U, an order of the d orbitals can distort a crystal far more than it really does."], "caution": "Some of these results are doubtful; see the notes after them.", "structure": {"cell": {"a": 8.542, "c": 5.962}, "sites": [["Co", "4i", 0, 0.5, 0.246], ["Sb", "4j", 0.165, 0.1722, 0], ["Sb", "4j", 0.3348, 0.6784, 0], ["O", "4j", 0.1384, 0.3985, 0], ["O", "4j", 0.3616, 0.904, 0], ["O", "8k", 0.1771, 0.6799, 0.2483]], "relaxed_in": "r²SCAN+U (U = 2.3 eV on Co)", "starting_structure": "a calculated one from the Materials Project", "slab": {"atoms": 140, "thickness_A": 19.1, "surface_cell": {"a": 5.96, "b": 19.1, "gamma": 90.0}}}, "values": {"mean_surface_energy_J_per_m2": 0.4, "ionisation_energy_eV": [6.33, 6.49], "electron_affinity_eV": [3.92, 4.08], "filled_surface_states_above_valence_top_eV": 0.71, "mean_tensile_surface_stress_averaged_over_directions_N_per_m": 0.2, "outer_atoms_move_out_from_slab_middle_A": [{"O": 0.03}, {"O": -0.02, "Sb": 0.14}], "moment_within_spheres_of_topmost_atoms_μB": [{"Co": 2.55}, {"Co": 2.55}], "their_moment_within_spheres_in_the_crystal_μB": [{"Co": 2.61}, {"Co": 2.61}]}, "ground_state": {"method": "r²SCAN+U", "program": "dft", "energy_above_hull_meV_per_atom": 0, "magnetic_order": "antiferromagnetic"}, "notes_on_the_results": {"notes": ["A calculation of the band edges in HSE06 failed.", "The surface stress isn't converged with thickness: a thinner slab gives 0.8 N/m.", "Another cut of this face gives 0.52 J/m².", "The remaining notes are on the crystal's structure and ground state.", "The crystal's structure is within 0.1 Å of space group P4_2/mbc.", "The crystal's relaxation began in space group P4_2/mbc with 28 atoms in the primitive cell, and didn't keep that symmetry."]}, "run_times": {"this_property": ["The learned potential PET-OMat, first guess at the structure, which DFT may not use (28 atoms): 17 s on 4 vCPUs (Intel Xeon).", "The learned potential PET-OMat, screening and relaxations of candidate slabs, 4 runs: from 55 s (at most 96 atoms, 1 face) to 7.2 min (at most 197 atoms, 6 faces) on 16 vCPUs, summing to 16 min.", "r²SCAN+U relaxation in a fixed cell, 10 runs (spin-polarised): from 68 s (28 atoms, 36 k-points, 5 steps) to 23 min (140 atoms, 3 k-points, cell with vacuum, 8 steps) on 16 vCPUs (Intel Xeon), summing to 85 min.", "r²SCAN+U single point, 15 runs (spin-polarised): from 22 s (28 atoms, 36 k-points) to 17 min (140 atoms, 8 k-points, cell with vacuum) on 16 vCPUs (Intel Xeon), summing to 63 min.", "r²SCAN+U single point with band energies, 3 runs (spin-polarised, cell with vacuum): from 11 min (84 atoms, 12 k-points, bands at 29 k-points) to 24 min (140 atoms, 8 k-points, bands at 14 k-points) on 16 vCPUs, summing to 50 min.", "r²SCAN+U single point with band energies (28 atoms, 16 k-points, bands at 1 k-point, spin-polarised): 40 s on 4 vCPUs (Intel Xeon).", "HSE06 single point with band energies (28 atoms, 16 k-points, bands at 2 k-points, spin-polarised): 1.8 min on 16 vCPUs (AMD EPYC).", "HSE06 single point, unfinished (56 atoms, 6 k-points, spin-polarised, cell with vacuum): 20 h on 16 vCPUs (Intel Xeon).", "HSE06 single point, unfinished, 2 runs (84 atoms, 3 k-points, spin-polarised, cell with vacuum): 5.0 h each on 32 vCPUs (Intel Xeon).", "HSE06 single point, with its SCF unconverged, 2 runs (84 atoms, 3 k-points, spin-polarised, cell with vacuum): 17 to 19 min each on 32 vCPUs (Intel Xeon).", "Together these used 717 vCPU-hours.", "These runs were for 4 cuts of its faces together."]}}